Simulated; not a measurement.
{"formula": "MnTiN2", "space_group": "I4_1/amd", "property": "band gap", "method": {"name": "HSE06, without phonons or spin–orbit coupling", "program": "dft", "known_error": "In our tests HSE06 left no gap in two magnets that are measured to have one of about 1 eV or more."}, "notes": ["The calculation keeps the crystal's symmetry, so it could miss a gap that needs orbitals or charges to order, or atoms to pair.", "The remaining notes are on the crystal's structure and ground state.", "r²SCAN can give a metal moments that are too large, or that the real one lacks, and can choose the wrong order."], "structure": {"origin_choice": 2, "cell": {"a": 4.181, "c": 8.744}, "sites": [["Mn", "4a", 0, 0.75, 0.125], ["Ti", "4b", 0, 0.25, 0.375], ["N", "8e", 0, 0.25, 0.1315]], "relaxed_in": "r²SCAN", "starting_structure": "a calculated one from the Alexandria database"}, "values": {"band_gap_eV": 0.0}, "ground_state": {"method": "r²SCAN", "program": "dft", "energy_above_hull_meV_per_atom": 30, "band_gap_eV": 0.0, "magnetic_order": "ferromagnetic"}, "notes_on_the_results": {"notes": ["Neither spin has a gap at the Fermi level in HSE06."]}, "run_times": {"this_property": ["HSE06 single point with band energies, 2 runs (8 atoms, 243 k-points, bands at 7 k-points, spin-polarised): 36 to 37 s each on 16 vCPUs (AMD EPYC).", "PBEsol+U single point, 2 runs (8 atoms, 32 k-points, spin-polarised): 5 to 7 s each on 4 vCPUs (AMD EPYC).", "PBEsol+U search for the lowest filling of the orbitals (8 atoms, 32 k-points, spin-polarised, light settings): 40 s on 4 vCPUs (AMD EPYC).", "Together these used 23 vCPU-minutes."]}}